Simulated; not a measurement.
{"series": "Sharp joins with RhAl(110)", "what_changes": "the other conductor, and with it the match of the lattices", "about": "These values are gathered from the members' own records, and the series may have further members that aren't given here. A pair of members is compared in the methods that have both. The methods disagree on it if two put it in opposite orders, each by more than any stated margin, and it's otherwise too close to tell if one is within that margin. Signs are counted likewise. A percentage is null where the mean size is within the margin. Agreement between methods doesn't show that they're right.", "quantities": [{"quantity": "the specific resistance at 300 K, in fΩ m²", "methods_and_checks": [{"for": ["Al(111)", "Al-terminated CuAl2(110)", "Al3Sc(111)", "C54 TiSi2(001)", "CoAl(110)", "Ir(111)", "IrAl(110)", "Mo(110)", "MoSi2(110)", "NiAl(110)", "NiSi(010)", "Rh(111)", "Ru(0001)", "RuAl(110)", "Si-terminated CoSi2(111)", "Si-terminated NiSi2(111)", "W(110)", "WSi2(110)"], "about": "Landauer transmission at zero bias between perfect leads, by plane-wave DFT, with every method on one structure. The value is 1/G − (1/G₁ + 1/G₂)/2, where G₁ and G₂ are the ballistic conductances of the two leads alone. This method missed its lab check. On sharp joins of 27 pairs of elemental metals, the main method differed from the resistances measured in cold, mostly sputtered multilayers by a factor of 1.8 on average, with 16 too high, and several off by over threefold. A magnet counted by a quarter of the sum of its two spins' resistances. Without the 4 pairs that mix most in those samples the mean factor was 1.6. Where two pairs' measurements differ by over 75%, it ordered them rightly 83% of the time. Through a layer of h-BN it was many orders of magnitude under the one measurement, whose transferred sheet may not have been in clean contact. We found no usable measurement for a conducting liner, a residue or a compound's join."}, {"for": ["Co(0001)"], "about": "Landauer transmission at zero bias between perfect leads, by plane-wave DFT, with every method on one structure. The value is 1/G − (1/G₁ + 1/G₂)/2, where G₁ and G₂ are the ballistic conductances of the two leads alone. In a magnet each spin's resistance is found alone, and the two are combined in parallel. This method missed its lab check. On sharp joins of 27 pairs of elemental metals, the main method differed from the resistances measured in cold, mostly sputtered multilayers by a factor of 1.8 on average, with 16 too high, and several off by over threefold. A magnet counted by a quarter of the sum of its two spins' resistances. Without the 4 pairs that mix most in those samples the mean factor was 1.6. Where two pairs' measurements differ by over 75%, it ordered them rightly 83% of the time. Through a layer of h-BN it was many orders of magnitude under the one measurement, whose transferred sheet may not have been in clean contact. We found no usable measurement for a conducting liner, a residue or a compound's join."}], "members": [{"member": "Al(111)", "note": "13:7 cells of Al:RhAl, with their closest rows 0° apart and strains of up to 1.3%.", "r²SCAN": 1.97, "PBEsol": 1.83, "LAK": 2.12}, {"member": "Al-terminated CuAl2(110)", "note": "5:8 cells of CuAl2:RhAl, with their closest rows 22° apart and strains of up to 0.4%. The given form has 12 atoms added to the lower CuAl2's perfect face. That takes diffusion, so a real interface needn't reach it. Other forms, in r²SCAN: 2.83 (0.01 J/m² higher).", "r²SCAN": 2.89, "PBEsol": 2.67, "LAK": 3.15}, {"member": "Al3Sc(111)", "note": "5:12 cells of Al3Sc:RhAl, with their closest rows 19° apart and strains of up to 1.5%. Other forms, in r²SCAN: 3.46 (0.00 J/m² higher).", "r²SCAN": 3.61, "PBEsol": 3.54, "LAK": 3.76}, {"member": "C54 TiSi2(001)", "note": "5:8 cells of TiSi2:RhAl, with their closest rows 23° apart and strains of up to 1.0%. Other forms, in r²SCAN: 3.82 (0.02 J/m² higher).", "r²SCAN": 4.76, "PBEsol": 4.71, "LAK": 4.87}, {"member": "Co(0001)"}, {"member": "CoAl(110)"}, {"member": "Ir(111)", "note": "15:8 cells of Ir:RhAl, with their closest rows 0° apart and strains of up to 1.6%.", "r²SCAN": 2.39, "PBEsol": 2.31, "LAK": 2.55, "PBEsol+SOC": 2.35}, {"member": "IrAl(110)", "note": "2:2 cells of RhAl:IrAl, with their closest rows 0° apart and strains of up to 0.3%.", "r²SCAN": 1.77, "PBEsol": 1.52, "LAK": 2.45, "PBEsol+SOC": 1.78}, {"member": "Mo(110)", "note": "4:2 cells of Mo:RhAl, with their closest rows 0° apart and strains of up to 2.9%.", "r²SCAN": 3.97, "PBEsol": 3.74, "LAK": 4.41}, {"member": "MoSi2(110)", "note": "8:11 cells of MoSi2:RhAl, with their closest rows 13° apart and strains of up to 2.2%. In r²SCAN, PBEsol and LAK: a crystal has few channels. ", "r²SCAN": 15.9, "PBEsol": 15.2, "LAK": 16.9}, {"member": "NiAl(110)", "note": "2:2 cells of NiAl:RhAl, with their closest rows 0° apart and strains of up to 2.0%.", "r²SCAN": 2.29, "PBEsol": 2.21, "LAK": 2.39}, {"member": "NiSi(010)", "note": "4:9 cells of NiSi:RhAl, with their closest rows 9° apart and strains of up to 2.1%. Other forms, in r²SCAN: 2.55 (0.03 J/m² higher).", "r²SCAN": 2.48, "PBEsol": 2.39, "LAK": 2.64}, {"member": "Rh(111)", "note": "10:5 cells of Rh:RhAl, with their closest rows 0° apart and strains of up to 2.4%.", "r²SCAN": 2.29, "PBEsol": 2.25, "LAK": 2.4}, {"member": "Ru(0001)", "note": "15:8 cells of Ru:RhAl, with their closest rows 0° apart and strains of up to 1.9%.", "r²SCAN": 3.04, "PBEsol": 2.96, "LAK": 3.24}, {"member": "RuAl(110)", "note": "2:2 cells of RuAl:RhAl, with their closest rows 0° apart and strains of up to 0.1%.", "r²SCAN": 2.74, "PBEsol": 2.68, "LAK": 2.89}, {"member": "Si-terminated CoSi2(111)", "note": "8:8 cells of CoSi2:RhAl, with their closest rows 9° apart and strains of up to 2.0%.", "r²SCAN": 3.91, "PBEsol": 3.73, "LAK": 4.11}, {"member": "Si-terminated NiSi2(111)", "note": "8:8 cells of RhAl:NiSi2, with their closest rows 9° apart and strains of up to 1.4%.", "r²SCAN": 4.41, "PBEsol": 3.99, "LAK": 4.81}, {"member": "W(110)", "note": "11:6 cells of W:RhAl, with their closest rows 9° apart and strains of up to 0.9%. Other forms, in r²SCAN: 4.41 (0.01 J/m² higher).", "r²SCAN": 3.97, "PBEsol": 3.79, "LAK": 4.31, "PBEsol+SOC": 4.02}, {"member": "WSi2(110)", "note": "11:8 cells of RhAl:WSi2, with their closest rows 13° apart and strains of up to 2.1%. In r²SCAN, PBEsol, LAK and PBEsol+SOC: a crystal has few channels. ", "r²SCAN": 15.3, "PBEsol": 14.8, "LAK": 16.0, "PBEsol+SOC": 15.0}]}, {"quantity": "the work of adhesion (the least, where several interfaces were parted), in J/m²", "methods_and_checks": ["Plane-wave DFT, at 0 K, with the other methods as single points. Works of adhesion missed our lab check, on 12 similar pairs, nearly all with Cu. Clean cells at 0 K differed from the measurements, most of which were made hot, by 99% of their size on average (10 too high)."], "members": [{"member": "Al(111)", "note": "13:7 cells of Al:RhAl, with their closest rows 0° apart and strains of up to 1.3%.", "r²SCAN": 2.75, "PBEsol": 2.86, "RPBE": 2.25}, {"member": "Al-terminated CuAl2(110)", "note": "5:8 cells of CuAl2:RhAl, with their closest rows 22° apart and strains of up to 0.4%. The given form has 12 atoms added to the lower CuAl2's perfect face. That takes diffusion, so a real interface needn't reach it. ", "r²SCAN": 2.77, "PBEsol": 2.85, "RPBE": 2.2}, {"member": "Al3Sc(111)", "note": "5:12 cells of Al3Sc:RhAl, with their closest rows 19° apart and strains of up to 1.5%.", "r²SCAN": 2.53, "PBEsol": 2.68, "RPBE": 2.07}, {"member": "C54 TiSi2(001)", "note": "5:8 cells of TiSi2:RhAl, with their closest rows 23° apart and strains of up to 1.0%.", "r²SCAN": 2.76, "PBEsol": 3.0, "RPBE": 2.27}, {"member": "Co(0001)"}, {"member": "CoAl(110)"}, {"member": "Ir(111)", "note": "15:8 cells of Ir:RhAl, with their closest rows 0° apart and strains of up to 1.6%.", "r²SCAN": 4.04, "PBEsol": 4.26, "RPBE": 3.32}, {"member": "IrAl(110)", "note": "2:2 cells of RhAl:IrAl, with their closest rows 0° apart and strains of up to 0.3%.", "r²SCAN": 4.12, "PBEsol": 4.24, "RPBE": 3.39}, {"member": "Mo(110)", "note": "4:2 cells of Mo:RhAl, with their closest rows 0° apart and strains of up to 2.9%.", "r²SCAN": 4.52, "PBEsol": 4.68, "RPBE": 3.81}, {"member": "MoSi2(110)", "note": "8:11 cells of MoSi2:RhAl, with their closest rows 13° apart and strains of up to 2.2%.", "r²SCAN": 2.79, "PBEsol": 3.06, "RPBE": 2.33}, {"member": "NiAl(110)", "note": "2:2 cells of NiAl:RhAl, with their closest rows 0° apart and strains of up to 2.0%.", "r²SCAN": 3.72, "PBEsol": 3.82, "RPBE": 3.03}, {"member": "NiSi(010)", "note": "4:9 cells of NiSi:RhAl, with their closest rows 9° apart and strains of up to 2.1%.", "r²SCAN": 3.04, "PBEsol": 3.25, "RPBE": 2.45}, {"member": "Rh(111)", "note": "10:5 cells of Rh:RhAl, with their closest rows 0° apart and strains of up to 2.4%.", "r²SCAN": 3.86, "PBEsol": 4.12, "RPBE": 3.17}, {"member": "Ru(0001)", "note": "15:8 cells of Ru:RhAl, with their closest rows 0° apart and strains of up to 1.9%.", "r²SCAN": 4.01, "PBEsol": 4.26, "RPBE": 3.32}, {"member": "RuAl(110)", "note": "2:2 cells of RuAl:RhAl, with their closest rows 0° apart and strains of up to 0.1%.", "r²SCAN": 4.75, "PBEsol": 4.86, "RPBE": 3.96}, {"member": "Si-terminated CoSi2(111)", "note": "8:8 cells of CoSi2:RhAl, with their closest rows 9° apart and strains of up to 2.0%.", "r²SCAN": 2.6, "PBEsol": 2.76, "RPBE": 2.06}, {"member": "Si-terminated NiSi2(111)", "note": "8:8 cells of RhAl:NiSi2, with their closest rows 9° apart and strains of up to 1.4%.", "r²SCAN": 2.25, "PBEsol": 2.45, "RPBE": 1.79}, {"member": "W(110)", "note": "11:6 cells of W:RhAl, with their closest rows 9° apart and strains of up to 0.9%.", "r²SCAN": 3.86, "PBEsol": 4.05, "RPBE": 3.26}, {"member": "WSi2(110)", "note": "11:8 cells of RhAl:WSi2, with their closest rows 13° apart and strains of up to 2.1%.", "r²SCAN": 2.9, "PBEsol": 3.17, "RPBE": 2.43}]}]}